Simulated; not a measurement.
{"formula": "SrIr2Ge2", "space_group": "I4/mmm", "property": "Raman spectrum", "method": {"name": "harmonic modes at Γ, from force constants by perturbation theory in r²SCAN", "program": "The DFT code, with our own scripts for the modes and their symmetries", "known_error": "In our tests on 8 metals, half of 23 measured Raman lines were met within 2.1%, but three were 13 to 15% off."}, "notes": ["Only a few kinds of bond are examined in naming a mode's motion, so it may also stretch others.", "The lines' areas aren't calculated.", "The k-points can move a metal's low modes far: in our tests a denser mesh raised one by half in one metal, and made a large imaginary one real in another.", "The values leave out spin–orbit coupling."], "caution": "Some of these results are doubtful; see the notes after them.", "values": {"lines_allowed_by_symmetry": 4, "strongest_line_cm-1": null, "strongest_line_percent_of_area": null, "strongest_line_efficiency_1e-9_per_cm_per_sr": null, "total_efficiency_1e-9_per_cm_per_sr": null, "lines": [{"frequency_cm-1": 118, "symmetry": "B1g", "kinetic_energy_and_motion": "Ir 100%"}, {"frequency_cm-1": 123, "symmetry": "Eg", "kinetic_energy_and_motion": "Ir 67%, Ge 33%"}, {"frequency_cm-1": 244, "symmetry": "Eg", "kinetic_energy_and_motion": "Ge 67%, Ir 33%; stretches Ir–Ge"}, {"frequency_cm-1": 245, "symmetry": "A1g", "kinetic_energy_and_motion": "Ge 100%"}], "optical_modes_by_where_symmetry_allows_them": {"Raman": "A1g + B1g + 2Eg", "infrared": "2A2u + 2Eu"}}, "structure": {"cell": {"a": 4.2, "c": 10.794}, "sites": [["Sr", "2a", 0, 0, 0], ["Ir", "4d", 0, 0.5, 0.25], ["Ge", "4e", 0, 0, 0.3687]], "relaxed_in": "r²SCAN", "starting_structure": "a calculated one from the Materials Project"}, "ground_state": {"method": "r²SCAN", "program": "dft", "energy_above_hull_meV_per_atom": 0, "magnetic_order": "none"}, "notes_on_the_results": {"notes": ["In r²SCAN the crystal has no gap, so any laser would be in resonance.", "A separate calculation of its harmonic spectrum, by frozen waves, found no imaginary mode at its own wavevectors."]}, "run_times": {"this_property": ["r²SCAN DFPT Γ-point phonons with their ground state (5 atoms, 864 k-points): 1.8 min on 16 vCPUs (AMD EPYC)."]}}